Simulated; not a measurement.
{"formula": "LaNiPuO6", "space_group": "P-31c", "property": "electric field gradients and quadrupole couplings", "method": {"name": "r²SCAN+U (U = 2.4 eV on Ni and 1 eV on Pu)", "program": "our DFT code", "known_error": "In our tests on 74 crystals, none a known magnet or with a U, 83 quadrupole couplings lay typically 10% from the measured ones, but small ones can be far off, and in four salts with nearly degenerate d orbitals Fe's Mössbauer splittings were mostly 1.6 to 3 times too large."}, "notes": ["The gradients are for atoms at rest. Vzz is the tensor's principal value of largest size. A coupling is the size of eQVzz/h, for the isotope's tabulated quadrupole moment Q (Stone, IAEA, INDC(NDS)-0833, 2021).", "Spin–orbit coupling is left out, which can move the gradients at and beside Pu. In our tests it moved some heavy elements' by next to nothing, and Bi's in Bi₂Se₃ by over half.", "The gradient at Ni is less sure than the known error says. In our repeats of gradients over 0.3 × 10²¹ V/m² that passed our other checks, our DFT code's and VASP's sizes differed by over a quarter at 17 of 48 sites of Ni and 12 of 44 of Ir, against 4% of all others.", "The gradients are those of the magnetic state, whose order, uneven filling of the orbitals or slight distortion can give a site a gradient or an asymmetry that the structure's symmetry forbids. Where it makes a site's atoms differ, the largest is given. An NQR line leaves out the hyperfine field of that order, which would split it.", "The remaining notes are on the crystal's structure and ground state.", "In our tests on oxides, the gap in r²SCAN with a U missed measured ones by 0.5 eV on average, and was about as often too wide as too narrow.", "With spin–orbit coupling a gap in r²SCAN+U is usually too narrow, so it needn't be nearer the real one than the gap without.", "r²SCAN+U can choose the wrong magnetic order, or give one to a crystal that really has none."], "caution": "Some of these results are doubtful; see the notes after them.", "values": {"sites": {"La": {"Vzz_1e21_V_per_m2": -11.1, "asymmetry": 0.0, "Vzz_axis": "along c", "isotope": "139La", "quadrupole_coupling_size_MHz": 55.5, "highest_NQR_line_MHz": 11.9}, "Ni": {"Vzz_1e21_V_per_m2": -0.63, "asymmetry": 0.0, "isotope": "61Ni", "quadrupole_coupling_size_MHz": 2.45, "highest_NQR_line_MHz": 1.23}, "Pu": {"Vzz_1e21_V_per_m2": null}, "O": {"Vzz_1e21_V_per_m2": 4.34, "asymmetry": 0.81, "isotope": "17O", "quadrupole_coupling_size_MHz": 2.69, "highest_NQR_line_MHz": 0.734}}}, "structure": {"cell": {"a": 5.269, "c": 10.631}, "sites": [["La", "2b", 0, 0, 0], ["Ni", "2c", "1/3", "2/3", 0.25], ["Pu", "2d", "2/3", "1/3", 0.25], ["O", "12i", 0.0094, 0.3643, 0.6435]], "relaxed_in": "r²SCAN+U (U = 2.4 eV on Ni and 1 eV on Pu)", "starting_structure": "a calculated one from the Alexandria database"}, "ground_state": {"method": "r²SCAN+U", "program": "our DFT code", "energy_above_hull_meV_per_atom": 99, "magnetic_order": "antiferromagnetic", "kind_of_order_is_decided_in_this_method": false}, "notes_on_the_results": {"notes": ["In 10²¹ V/m², Vzz comes out as +1.63 (asymmetry 0.00) at Pu. That isn't given as a value, since the f shell may be partly filled, and this calculation can't be relied on for which of its orbitals are filled.", "Where the asymmetry is near 1, Vzz's sign and axis say little.", "The remaining notes are on the crystal's structure and ground state.", "The ground state's moments on plutonium are the spins alone, without the orbital moments that spin–orbit coupling brings. The real moments on plutonium, and their order, may be quite different, or they may vanish.", "The magnetic order is undecided, since the lowest states are too close to rank with confidence.", "The gap depends on the order: in r²SCAN+U and on the same k-points, another state, with a net moment of 1.0 μB per formula unit, has a gap that is 0.08 eV narrower.", "The electrons with a U may settle in several states, and this is the lowest that a search found in this cell."]}, "run_times": {"this_property": ["Our DFT code, r²SCAN+U single point with electric field gradients (18 atoms, 196 k-points, spin-polarised): 50 s on 16 vCPUs (Intel Xeon)."]}}